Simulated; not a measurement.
{"formula": "Zn2AlO2N", "space_group": "Cmc2_1", "property": "point defect", "of": {"defect": "Co on Zn's site"}, "method": {"name": "r²SCAN supercell at one k-point, searched from several starting structures in PBEsol, corrected for its size, and set against HSE06's band edges", "program": "VASP 6.6.1, with our DFT code for the band edges and the permittivity, and pydefect 0.10.1 for the correction", "known_error": "Twenty-nine levels of Ti to Cu, nearly all in tetrahedral semiconductors, were 0.2 eV from measured ones on average, but both in gaps of over 3.5 eV were 0.8 too high; formation energies were 0.5 eV off for Schottky and Frenkel pairs, nearly all in halides, and a like calculation of neutral oxygen vacancies was 0.8 eV off."}, "notes": ["Charges from +3 to −1 were calculated, in a supercell of 72 atoms whose images lie 9.5 Å apart. There, at one mean-value k-point, away from Γ, VASP relaxed 26 defect structures with PBEsol, and then, with r²SCAN, the best at each charge that the defect held. A relaxation stops, often at its first step in the second functional, once it is predicted to gain under 4 meV more in the first or 8 meV in the second, and that gain is counted. One that runs out of steps may have up to 50 meV left. The size correction (after Kumagai and Oba) uses a static permittivity of 8.0 to 10.1 by axis.", "The remaining notes are on the crystal's structure and ground state.", "The gap of an oxide of Zn, Cd, In or tetravalent Sn in r²SCAN is often half the real one."], "caution": "Some of these results are doubtful; see the notes after them.", "structure": {"cell": {"a": 9.463, "b": 5.531, "c": 5.169}, "sites": [["Zn", "8b", 0.1594, 0.1751, 0], ["Al", "4a", 0, 0.3406, 0.4963], ["O", "8b", 0.1551, 0.1761, 0.6045], ["N", "4a", 0, 0.3548, 0.1405]], "relaxed_in": "r²SCAN", "starting_structure": "a calculated one from the Alexandria database"}, "values": {"host_band_gap_eV": 3.31, "stable_charges": [2, 1, 0], "further_charges_may_be_stable": true, "transition_levels": [{"charges": "+2/+1", "above_valence_band_eV": 0.12, "below_conduction_band_eV": 3.19}, {"charges": "+1/0", "above_valence_band_eV": 1.28, "below_conduction_band_eV": 2.03}], "formation_energy_with_fermi_level_at_valence_band_top_eV": {"+2": 0.35, "+1": 0.48, "0": 1.76, "-1": 6.0}, "formation_energy_with_fermi_level_in_mid_gap_eV": 1.76, "growth_for_these_energies": {"chemical_potentials_from_elements_at_0_K_eV": {"Co": -0.66, "Zn": 0.0}, "in_equilibrium_with": ["the phases into which the crystal would decompose, in its place", "elemental Zn", "solid Zn₃N₂ from the Materials Project", "solid CoZn₁₃ from the Materials Project"]}, "unpaired_electrons": {"+2": 5, "+1": 4, "0": 3}, "capture_of_a_carrier": {"charge_before": 1, "captures": "electron", "zero_phonon_line_eV": 2.03, "relaxation_energy_eV": 0.71, "mean_phonon_energy_meV": 74, "huang_rhys_factor": 9.7, "classical_barrier_to_nonradiative_capture_eV": 0.61, "emission_peak_if_radiative_eV": 1.31, "emission_width_at_300_K_eV": 0.57}}, "ground_state": {"method": "r²SCAN", "program": "our DFT code", "energy_above_hull_meV_per_atom": 10, "magnetic_order": "none"}, "notes_on_the_results": {"notes": ["Aligned by the mean electrostatic potential, HSE06's valence-band top lies 0.75 eV below r²SCAN's, and its conduction-band bottom 0.25 eV above r²SCAN's, whose gap is 2.31 eV with the supercell's settings. Unless it is said below, a deep level stays put while those edges move, so its depth changes by that edge's shift.", "At a charge of +1, with four unpaired electrons and 78% of the atoms' spin on one Co, it has 1 N at 1.86 Å and 3 O at 1.92 to 1.97 Å, where Zn had 1 N at 1.95 Å and 3 O at 2.01 to 2.04 Å. At a charge of 0, with three unpaired electrons and 90% of the atoms' spin on one Co, it has 1 N at 1.93 Å and 3 O at 2.02 Å, where Zn had 1 N at 1.95 Å and 3 O at 2.01 to 2.04 Å. At a charge of +2, with five unpaired electrons and 65% of the atoms' spin on one Co, it has 1 N at 1.85 Å and 3 O at 1.90 Å, where Zn had 1 N at 1.95 Å and 3 O at 2.01 to 2.04 Å.", "By these energies the crystal can't form from N₂ and O₂ at 1000 K and 1 bar (−1.03 eV for N and −1.10 eV for O), so, of the growths that its competing phases allow, the one that needs the least of those gases is taken, whether or not it is the best. These energies put the crystal 10 meV per atom above its competing phases of other formulas, which is within the functional's error, so it is taken as level with them, which narrows the chemical potentials' range or fixes them.", "At a charge of +1 the defect can capture an electron from the conduction-band bottom, which frees 2.03 eV. The atoms then move, by 1.3 amu^½ Å in mass-weighted distance, and give 0.71 eV to phonons, so the emission peaks at 1.31 eV. Of that relaxation, 0.27 eV is the correction for the cell's size, mostly for the ions' polarisation beyond it. The motion and its forces are only those within the cell. By the forces that set off that motion, the phonons' mean energy is 74 meV, and so the Huang–Rhys factor is 9.7. That makes the band 0.54 eV wide at half its height in the cold, and 0.57 eV at 300 K. The two states' parabolas cross 0.61 eV up, which is the classical barrier to capture without light. Any error in HSE06's gap passes into these energies. Stiff modes rule the phonons' mean energy, so the Huang–Rhys factor is a lower bound. This isn't the light of a transition within Co's own d or f shells, which wasn't calculated. In our tests in GaN, this method's emission peaks were 0.15 to 0.9 eV too low.", "Where Co has a partly filled d or f shell, its levels are less sure, since r²SCAN misplaces such a shell. At a charge of +3 a state with four unpaired electrons lay lowest in PBEsol, but had some of its charge in a band. So the one that was kept, with no unpaired electrons, may be an excited state, and that charge more stable than it seems. That near the valence-band top, and at so high a charge, (+2/+1) may not lie in the gap at all, given the error of the correction for the cell's size.", "With the Fermi level at the valence-band top, the formation energy is 1.69 eV at a charge of +3. By these runs that charge is never stable, and in a larger cell the defect may not keep it.", "At a charge of −1, where it isn't stable, the last carriers may be the band's own, which only so small a cell holds near the defect. The level (+2/+1) lies inside r²SCAN's own valence band, and would leave the gap if it moved with that edge to HSE06's. By this method, the last hole at a charge of +2 is bound hardly more deeply, if at all, than one that traps itself in the perfect crystal, which gains 0.30 eV with its self-interaction avoided. So it may belong or pass to the host, and that charge may not be stable. Only the nearest neighbours are listed, so longer bonds may be left out. HSE06 often makes so wide a gap too narrow, by a few tenths of an eV or, in the widest, by over 2 eV, so levels may lie further from one edge or both than is given, and one just inside the true gap may be missed. The edges' error also passes into the formation energies of charged states, and of those with a shallow or localised carrier."]}, "run_times": {"this_property": ["Our DFT code, r²SCAN single point (12 atoms, 72 k-points): 8 s on 4 vCPUs (AMD EPYC).", "Our DFT code, HSE06 single point with band energies (12 atoms, 105 k-points, bands at 4 k-points): 80 s on 16 vCPUs (AMD EPYC).", "Our DFT code, r²SCAN single point with band energies (12 atoms, 126 k-points, bands at 4 k-points): 25 s on 4 vCPUs (Intel Xeon Platinum 8259CL).", "Our DFT code, r²SCAN DFPT Γ-point phonons, permittivity and Born charges with their ground state (12 atoms, 120 k-points, further k-points of its own for the field's response): 38 s on 16 vCPUs (AMD EPYC).", "pydefect, finite-size charge corrections, 28 runs: 2 to 3 s each on 4 vCPUs, summing to 67 s.", "Its runs, timed or not, include those on the perfect crystal, and any on an element, but not those behind its hull of competing phases."]}}